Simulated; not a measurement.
{"formula": "Ge4Te3Se", "space_group": "P2/c", "property": "surface energy and band edges", "of": {"face": "(0 0 1)", "termination": "2 Ge, with Te3Se at 1.61 Å beneath it as cut"}, "method": {"name": "r²SCAN+rVV10 on a slab, with HSE06 for the band edges that are marked so", "program": "dft", "known_error": "In our tests on ten faces, ionisation energies were on average 0.4 eV off in HSE06 and 0.8 in r²SCAN, and up to 1.1 and 1.7 too low (MgO), and seven faces' affinities 0.3 and 0.4 eV off on average, and up to 0.9 and 1.2; the surface energy is untested."}, "notes": ["The cut parts a slightly buckled plane of atoms, and a face that ends in the whole plane can have very different values.", "The cut breaks 13.1 Ge–Te (2.87 to 2.98 Å) bonds per nm², besides 3.3 Ge–Se (3.22 Å) and 3.3 Ge–Te (3.29 Å) contacts, for the two new faces together.", "The slab is bare and stoichiometric. A learned potential (PET-OMat) chose its cut and starting positions, from which r²SCAN+rVV10 relaxed it, with its middle held. A reconstruction may have been missed.", "The values leave out spin–orbit coupling."], "caution": "Some of these results are doubtful; see the notes after them.", "structure": {"cell": {"a": 7.178, "b": 8.523, "c": 7.197, "beta": 109.95}, "sites": [["Ge", "4g", 0.2473, 0.1483, 0.4917], ["Ge", "4g", 0.2679, 0.3413, 0.0157], ["Te", "2e", 0, 0.3722, 0.25], ["Te", "2e", 0, 0.8774, 0.25], ["Te", "2f", 0.5, 0.6231, 0.25], ["Se", "2f", 0.5, 0.1377, 0.25]], "relaxed_in": "r²SCAN+rVV10", "starting_structure": "a calculated one from the Alexandria database", "slab": {"atoms": 48, "thickness_A": 20.3, "surface_cell": {"a": 7.18, "b": 8.52, "gamma": 90.0}}}, "values": {"surface_energy_J_per_m2": 0.4, "ionisation_energy_eV": 4.28, "electron_affinity_eV": 3.96, "ionisation_energy_hse06_eV": 4.31, "electron_affinity_hse06_eV": 3.72, "gap_at_face_eV": 0.32, "tensile_surface_stress_averaged_over_directions_N_per_m": 0.2, "outer_atoms_move_out_from_slab_middle_A": {"Ge": -0.28}}, "ground_state": {"method": "r²SCAN+rVV10", "program": "dft", "energy_above_hull_meV_per_atom": 60, "magnetic_order": "none"}, "notes_on_the_results": {"notes": ["Relaxed in a learned potential, the crystal itself gains a little by distorting, which may have lowered this surface energy by up to 0.03 J/m².", "The remaining notes are on the crystal's structure and ground state.", "In r²SCAN+rVV10, a gap as narrow as this crystal's is often half the real one, or less."]}, "run_times": {"this_property": ["The learned potential PET-OMat, first guess at the structure, which DFT may not use (16 atoms): 11 s on 4 vCPUs (AMD EPYC).", "The learned potential PET-OMat, screening and relaxations of candidate slabs, 4 runs (at most 128 atoms): from 43 s (1 face) to 6.1 min (15 faces) on 16 vCPUs, summing to 9.3 min.", "r²SCAN+rVV10 relaxation in a fixed cell, 2 runs (16 k-points, cell with vacuum, 5 steps): 4 s (32 atoms) and 6 s (48 atoms) on one H100 GPU.", "r²SCAN+rVV10 relaxation in a fixed cell, 6 runs (cell with vacuum): from 17 s (32 atoms, 9 k-points, 5 steps) to 39 s (48 atoms, 12 k-points, 5 steps) on 16 vCPUs, summing to 3.2 min.", "r²SCAN+rVV10 single point, 10 runs: from 7 s (32 atoms, 9 k-points, cell with vacuum) to 45 s (48 atoms, 16 k-points, cell with vacuum) on 16 vCPUs, summing to 3.5 min.", "r²SCAN+rVV10 single point, 5 runs: from 28 s (16 atoms, 4×4×4 k-mesh) to 64 s (48 atoms, 16 k-points, cell with vacuum) on 4 vCPUs, summing to 3.7 min.", "r²SCAN+rVV10 single point with band energies, 4 runs (48 atoms, 16 k-points, bands at 20 k-points, cell with vacuum): 43 to 79 s each on 16 vCPUs, summing to 4.3 min.", "r²SCAN+rVV10 single point with band energies, 2 runs (16 atoms, bands at 1 k-point): 18 s (48 k-points) and 19 s (40 k-points) on 4 vCPUs (Intel Xeon 6975P-C).", "HSE06 single point with band energies (16 atoms, 40 k-points, bands at 8 k-points): 59 s on 32 vCPUs (Intel Xeon).", "HSE06 single point, 4 runs (32 atoms, cell with vacuum): from 56 s (4 k-points) to 2.5 min (9 k-points) on 16 vCPUs, summing to 6.5 min.", "Together these used 8.0 vCPU-hours and 10 s of an H100.", "These runs were for 4 cuts of its faces together."]}}